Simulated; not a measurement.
{"formula": "Ag4Cu3F10", "space_group": "I4/mmm", "property": "electronic permittivity and Born charges", "method": {"name": "HSE06 perturbation theory, with the ions held, on the structure from r²SCAN, in its magnetic order", "program": "dft", "known_error": "In our tests of HSE06 on 15 magnetic insulators, beside four in which it gave no value or didn't finish, the electronic permittivity was typically 6% from the measured one, and no crystal's mean error was much over 10%, except in two compounds of Eu, whose values were 20 and 51% too high."}, "notes": ["HSE06, or a U, can also open a gap in a crystal that is really a metal, and an insulator's response then doesn't apply to it.", "The indices and the reflectance, at normal incidence, hold well below the gap and above the vibrations, and the polarisability is by Clausius and Mossotti's relation. A single permittivity is a mean over directions, and the single index and the reflectance follow from the mean electronic permittivity. The principal indices are listed lowest first, and the birefringence is their spread.", "Tensors have x along a and y in the plane of a and b, and a Born tensor is that of the atom at its site's listed position, with a row for each direction of the field. An element's sites are numbered in the structure's order.", "The structure's stability wasn't tested in HSE06.", "The remaining notes are on the crystal's structure and ground state.", "Without a U, r²SCAN can turn an insulating oxide or halide with moments into a metal.", "r²SCAN can give a metal moments that are too large, or that the real one lacks, and can choose the wrong order."], "caution": "Some of these results are doubtful; see the notes after them.", "values": {"electronic_permittivity": 2.84, "refractive_index": 1.68, "principal_refractive_indices": [1.674, 1.674, 1.705], "birefringence": 0.031, "reflectance_below_the_gap": 0.065, "electronic_polarisability_Å3_per_formula_unit": 19.7, "electronic_permittivity_tensor": [[2.8, 0, 0], [0, 2.8, 0], [0, 0, 2.91]], "born_charges_e": [{"site": "Ag1", "mean": 1.38, "tensor": [[1.33, 0, 0], [0, 1.33, 0], [0, 0, 1.5]]}, {"site": "Ag2", "mean": 1.47, "tensor": [[1.46, 0, 0], [0, 1.46, 0], [0, 0, 1.49]]}, {"site": "Cu1", "mean": 2.43, "tensor": [[2.48, 0, 0], [0, 2.48, 0], [0, 0, 2.32]]}, {"site": "Cu2", "mean": 2.24, "tensor": [[2.18, 0, 0], [0, 2.18, 0], [0, 0, 2.37]]}, {"site": "F1", "mean": -1.29, "tensor": [[-1.0, 0, 0], [0, -1.81, 0], [0, 0, -1.08]]}, {"site": "F2", "mean": -1.27, "tensor": [[-1.02, 0, 0], [0, -1.02, 0], [0, 0, -1.76]]}, {"site": "F3", "mean": -1.23, "tensor": [[-1.0, 0, 0], [0, -1.0, 0], [0, 0, -1.69]]}, {"site": "F4", "mean": -1.26, "tensor": [[-1.2, 0, 0], [0, -1.58, 0], [0, 0, -1.0]]}]}, "structure": {"cell": {"a": 3.969, "c": 27.581}, "sites": [["Ag", "4e", 0, 0, 0.2962], ["Ag", "4e", 0, 0, 0.4297], ["Cu", "2a", 0, 0, 0], ["Cu", "4e", 0, 0, 0.1432], ["F", "4c", 0, 0.5, 0], ["F", "4e", 0, 0, 0.0731], ["F", "4e", 0, 0, 0.2137], ["F", "8g", 0, 0.5, 0.1414]], "relaxed_in": "r²SCAN", "starting_structure": "a calculated one from the Alexandria database"}, "ground_state": {"method": "r²SCAN", "program": "dft", "energy_above_hull_meV_per_atom": 49, "magnetic_order": "ferromagnetic", "kind_of_order_is_decided_in_this_method": false}, "notes_on_the_results": {"notes": ["The crystal has no gap in r²SCAN, and a separate run found one of 0.79 eV in HSE06.", "Where the gap without exact exchange is narrow or closed, as it is here, HSE06's electronic permittivity can be far off.", "The remaining notes are on the crystal's structure and ground state.", "The magnetic order is undecided, since the lowest states are too close to rank with confidence.", "The Cu ions lie on a symmetry axis and, by a rough count from the net moment, may have their d level partly filled, and no run started from a Jahn–Teller distortion that alternates from ion to ion. So r²SCAN could have missed a gap that needs such a distortion, or an order of the orbitals or charges."]}, "run_times": {"this_property": ["HSE06 single point (17 atoms, 49 k-points, spin-polarised): 31 s on 16 vCPUs (Intel Xeon).", "HSE06 DFPT permittivity and Born charges with their ground state (17 atoms, 49 k-points, further k-points of its own for the field's response, spin-polarised): 5.2 min on 32 vCPUs (AMD EPYC).", "Together these used 2.9 vCPU-hours."]}}